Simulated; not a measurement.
{"formula": "Sr2LaYS4", "space_group": "P2/m", "property": "orbital make-up of the electronic states", "method": {"name": "r²SCAN+rVV10, with Löwdin's projections of the states", "program": "our DFT code", "known_error": "In our tests on 61 crystals, our DFT code and VASP agreed within 0.05 eV on a centre and 1 point on a share nine times in ten, but another choice of orbitals often changes a share by 10 to 60% of itself, and typically moves a centre by 0.1 eV, or by 0.3 for an early metal's d and 0.7 for a metal's p."}, "notes": ["Our DFT code projects the states on free atoms' orbitals, made orthogonal by Löwdin's method, and our own script averages over energy, so counts and shares are approximate.", "A shell's centre is the mean energy of the middle 80% of its filled states, over all its element's atoms, and its marks are the means around their 10% and 90% points. Its count includes its share of the bonds, so a formally empty shell has one too.", "Energies are from the Fermi level, and states are counted down to −12 eV, or −17 for La 5d, Y 4d and S 3p. A shell may have gaps between its marks, so its centre is a mean and needn't be a level. Weight in a distant band can pull a mark far out, and the centre too.", "Densities of states are of both spins, and are converged to about 5%, except beside narrow peaks and in dips. Those at the Fermi level are averaged over about 0.1 eV, so beside a steep edge they take in its tail.", "The rest of the states lies in shells that aren't named, such as most elements' outer s, or in no orbital, as between the atoms. Most metals' empty p shells aren't projected on, so their neighbours' counts and shares take in part of that weight.", "The empty d shell of Sr is projected on for the shares, and not for the counts.", "The d shells of Sr, La and Y are wide enough to take in part of the neighbours' states, so their weight in the filled states and at the Fermi level can be too high.", "The f shell of La is empty in the free atom, so its count is mixed in from other states, and its weight in the filled states and at the Fermi level depends much on the projection."], "values": {"filled_shells": {"La 5d": {"electrons_per_atom": 2.2, "centre_eV": null, "lower_mark_eV": null, "upper_mark_eV": -0.2}, "La 4f": {"electrons_per_atom": 0.2, "centre_eV": -3.22, "lower_mark_eV": -5.0, "upper_mark_eV": -0.1}, "Y 4d": {"electrons_per_atom": 2.0, "centre_eV": null, "lower_mark_eV": null, "upper_mark_eV": -0.2}, "S 3p": {"electrons_per_atom": 4.9, "centre_eV": -4.69, "lower_mark_eV": -5.6, "upper_mark_eV": -3.9}}, "states_at_the_fermi_level_per_eV_per_atom": 0.38, "mean_states_per_eV_per_atom_in_ranges_from_the_fermi_level": {"−1.5 to 0 eV": 0.17, "−0.3 to 0 eV": 0.35, "0 to 0.3 eV": 0.37, "0 to 1.5 eV": 0.65}, "shares_at_the_fermi_level_percent": {"La 5d": 30, "Y 4d": 29, "Sr 4d": 22, "S 3p": 8, "La 4f": 5, "the rest": 6}, "states_at_the_fermi_level_per_eV_per_atom_of_its_element": {"Sr 4d": 0.34, "La 5d": 0.93, "La 4f": 0.15, "Y 4d": 0.9, "S 3p": 0.06}}, "structure": {"cell": {"a": 7.109, "b": 4.095, "c": 7.211, "beta": 109.11}, "sites": [["Sr", "1a", 0, 0, 0], ["Sr", "1e", 0.5, 0.5, 0], ["La", "1f", 0, 0.5, 0.5], ["Y", "1g", 0.5, 0, 0.5], ["S", "2m", 0.2574, 0, 0.7411], ["S", "2n", 0.2646, 0.5, 0.2656]], "relaxed_in": "r²SCAN+rVV10", "starting_structure": "a calculated one from the Alexandria database"}, "ground_state": {"method": "r²SCAN+rVV10", "program": "our DFT code", "energy_above_hull_meV_per_atom": 53, "magnetic_order": "none"}, "notes_on_the_results": {"notes": ["Part of La 5d lies far down, among the s bands, which pull its lower mark down to −11.2 eV, and can pull its centre too, which comes out at −3.97 eV, so neither is given as a value.", "Part of Y 4d lies far down, among the s bands, which pull its lower mark down to −11.0 eV, and can pull its centre too, which comes out at −4.01 eV, so neither is given as a value.", "Within 1.5 eV of the Fermi level the density of states, per eV and atom and averaged over about 0.1 eV, is highest (1.60) at the upper end of that range. Unaveraged, it is under 0.002, as in a gap or a very light band, from about −3.46 to −1.26 eV."]}, "run_times": {"this_property": ["Our DFT code, r²SCAN+rVV10 single point with density of states, 2 runs (8 atoms, 270 k-points, 1,600-point k-mesh for the density of states): 30 to 36 s each on 16 vCPUs (AMD EPYC).", "Of these, the runs added for the analysis of the shells (methods run: r²SCAN+rVV10) used 9.6 vCPU-minutes.", "Of these, the runs added for the analysis of the Fermi level (methods run: r²SCAN+rVV10) used 8.0 vCPU-minutes.", "A calculation may also rest on runs that weren't added for it."]}}